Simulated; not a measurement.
{"formula": "BiCuOSe", "space_group": "P4/nmm", "property": "the elastic constants, and the bulk, shear and Young's moduli", "method": {"name": "small strains, starting from the crystal as relaxed in BEEF-vdW", "program": "VASP 6.6.1", "run_in": "BEEF-vdW", "as_run": ["VASP strained the relaxed crystal, in BEEF-vdW."], "in_general": "The cell is strained slightly along each independent direction, its atoms are relaxed, and the elastic constants are read from the stresses, in the ground state's own method and magnetic order. The moduli are Hill's means for a dense polycrystal at 0 K. They say how a perfect crystal gives at first, and nothing of when it yields or breaks. Our DFT code, VASP or ABINIT gives the forces and stresses, and our own scripts fit the constants to them. Outside our DFT code they also relax the atoms, and they correct VASP's stress for its cutoff."}, "notes": ["VASP strained the relaxed crystal, in BEEF-vdW."], "structure": {"origin_choice": 2, "cell": {"a": 3.985, "c": 9.197}, "sites": [["Bi", "2c", 0.25, 0.25, 0.3619], ["Cu", "2a", 0.75, 0.25, 0], ["O", "2b", 0.75, 0.25, 0.5], ["Se", "2c", 0.25, 0.25, 0.8256]], "relaxed_in": "BEEF-vdW", "starting_structure": "a calculated one from the Materials Project"}, "values": {"bulk_modulus_in_GPa": 70, "shear_modulus_in_GPa": 26, "Young's_modulus_in_GPa": 70}, "notes_on_the_results": {"notes": ["Elastic constants in GPa (atoms relaxed under strains of about 1%, x along a and y in the plane of a and b): C₁₁ = 127, C₁₂ = 54.2, C₁₃ = 49.0, C₃₃ = 84.8, C₄₄ = 19.4, C₆₆ = 36.7.", "A polycrystal, by Hill's mean: bulk modulus 69.8 GPa, shear modulus 26.4 GPa, Young's modulus 70.2 GPa, Poisson's ratio 0.33."]}, "run_times": {"this_calculation": ["The learned potential PET-OMat, finite-difference Hessian to precondition DFT's relaxation, 5 runs (8 atoms): 7 to 10 s each on 4 vCPUs (Intel Xeon), summing to 44 s.", "VASP, BEEF-vdW relaxation in a fixed cell for the elastic constants, 5 runs (8 atoms, 2,312 k-points): from 4.9 min (2 steps) to 38 min (4 steps) on 16 vCPUs, summing to 2.2 h.", "VASP, BEEF-vdW single point for the elastic constants (8 atoms, 2,312 k-points): 4.4 min on 16 vCPUs (AMD EPYC).", "Together these used 36 vCPU-hours."]}}